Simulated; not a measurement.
{"formula": "Zn7Sb2O12", "space_group": "C2/c", "property": "spin–orbit splittings at the band edges", "method": {"name": "r²SCAN with spin–orbit coupling", "program": "dft", "known_error": "In our tests on 11 semiconductors with no atom heavier than tellurium, r²SCAN's split-off energies were typically 5% under the measured ones (in Carrier and Wei, arXiv:cond-mat/0403409), while its gaps are usually too narrow, and its spin splittings have had only one test against measurement (Sakano et al., arXiv:1205.3005)."}, "notes": ["The bands, and so the gap, were made self-consistent with spin–orbit coupling, with no atom moved.", "The crystal has an inversion, which with time reversal keeps every level twofold, so no band's spins are split.", "The remaining notes are on the crystal's structure and ground state.", "The gap of an oxide of Zn, Cd, In or tetravalent Sn in r²SCAN is often half the real one."], "structure": {"cell": {"a": 8.597, "b": 8.646, "c": 13.388, "beta": 106.89}, "sites": [["Zn", "4a", 0, 0, 0], ["Zn", "4c", 0.25, 0.25, 0], ["Zn", "4e", 0, 0.8556, 0.25], ["Zn", "8f", 0.0758, 0.2365, 0.1612], ["Zn", "8f", 0.155, 0.3562, 0.5769], ["Sb", "8f", 0.1717, 0.4934, 0.3355], ["O", "8f", 0.0183, 0.2301, 0.006], ["O", "8f", 0.073, 0.4946, 0.1754], ["O", "8f", 0.1027, -0.0031, 0.1714], ["O", "8f", 0.1586, 0.265, 0.3273], ["O", "8f", 0.1747, 0.2783, 0.8352], ["O", "8f", 0.2404, 0.4971, 0.4889]], "relaxed_in": "r²SCAN", "starting_structure": "a calculated one from the Materials Project"}, "values": {"r²SCAN_gap_without_the_coupling_eV": 1.36, "r²SCAN_gap_with_the_coupling_eV": 1.37, "valence_top_at": "Γ", "conduction_bottom_at": "Γ", "valence_spin_splitting_meV": 0, "valence_spin_splitting_coefficient_α_eV_Å": 0, "conduction_spin_splitting_meV": 0, "conduction_spin_splitting_coefficient_α_eV_Å": 0}, "ground_state": {"method": "r²SCAN", "program": "dft", "energy_above_hull_meV_per_atom": 17, "magnetic_order": "none"}, "notes_on_the_results": {"notes": ["Without the coupling, neither edge is a threefold level that lies clear of the other bands, so no split-off energy is given.", "The remaining notes are on the crystal's structure and ground state.", "The crystal lies 17 meV per atom above another structure of this formula, in space group Cmme."]}, "run_times": {"this_property": ["r²SCAN+SOC single point with band energies (42 atoms, 24 k-points, with a search for the band edges over many further k-points): 2.0 min on 16 vCPUs (Intel Xeon)."]}}